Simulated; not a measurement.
{"formula": "CoIrGaAl", "space_group": "P4mm", "property": "plasma frequency and Fermi velocity", "method": {"name": "r²SCAN", "program": "The DFT code and BoltzTraP2 26.3.1", "known_error": "In our tests on 28 metals, its plasma frequencies missed the measured ones by 13% in the median and were mostly too high, most of all in the magnets Fe and FeSn, at 1.7 and 2.6 times the measured."}, "notes": ["BoltzTraP2 interpolated the bands from 354 irreducible k-points. The sums over the Fermi surface are at 300 K, without spin–orbit coupling. The plasma frequency is Drude's, unscreened. All electrons are taken to have one mean free path λ, which isn't calculated. Correlations that make electrons heavier are left out.", "These are the figures of the magnetic order that is given, and can change much with that order.", "The remaining notes are on the crystal's structure and ground state.", "r²SCAN puts the magnetic metals Cr, Fe and Co too low in energy beside many of their compounds, so one that has been made can seem unstable, most of all where that element is among its competing phases.", "r²SCAN can give a metal moments that are too large, or that the real one lacks, and can choose the wrong order."], "caution": "The crystal's structure or ground state is in some doubt; see the notes after the results.", "structure": {"cell": {"a": 2.945, "c": 5.806}, "sites": [["Co", "1a", 0, 0, 0], ["Ir", "1a", 0, 0, 0.4984], ["Ga", "1b", 0.5, 0.5, 0.7722], ["Al", "1b", 0.5, 0.5, 0.2374]], "relaxed_in": "r²SCAN", "starting_structure": "a calculated one from the Alexandria database"}, "values": {"plasma_frequency_eV": 4.74, "rms_fermi_velocity_1e5_m_per_s": 6.83, "resistivity_times_mean_free_path_1e-16_ohm_m2": 16.2, "lowest_plasma_frequency_eV": 4.05, "highest_plasma_frequency_eV": 5.05, "resistivity_times_mean_free_path_along_best_axis_1e-16_ohm_m2": 14.5, "resistivity_times_mean_free_path_along_worst_axis_1e-16_ohm_m2": 21.1, "spin_polarisation_of_current_percent": 1}, "ground_state": {"method": "r²SCAN", "program": "dft", "energy_above_hull_meV_per_atom": 51, "magnetic_order": "ferromagnetic", "kind_of_order_is_decided_in_this_method": false}, "notes_on_the_results": {"notes": ["The plasma frequency is 5.05 eV in the ab plane and 4.05 along c, with a root mean square of 4.74.", "The resistivity times λ is 14.5 × 10⁻¹⁶ Ω m² in the ab plane and 21.1 along c, with a harmonic mean of 16.2.", "The mean plasma frequency is 3.37 eV for the majority spin and 3.34 eV for the minority spin, which add in squares. In these sums the two spins have 0.16 and 0.07 states per eV and atom, with root-mean-square velocities of 5.87 and 8.55 × 10⁵ m/s. With one relaxation time, the current's spin polarisation is 1%, in favour of the majority spin.", "The remaining notes are on the crystal's structure and ground state.", "The magnetic order is undecided, since the lowest states are too close to rank with confidence."]}, "run_times": {"this_property": ["r²SCAN single point with band energies (4 atoms, 4,096 k-points, bands at 147 k-points, spin-polarised): 46 s on 4 vCPUs (AMD EPYC).", "r²SCAN single point with band energies, 2 runs (4 atoms, 4,096 k-points, spin-polarised): 15 s (bands at 354 k-points) and 17 s (bands at 320 k-points) on 16 vCPUs (AMD EPYC).", "BoltzTraP2, band interpolation and Boltzmann transport, 2 runs (4 atoms, 8 bands): 18 s (147 irreducible k-points) and 23 s (354 irreducible k-points) on 4 vCPUs (AMD EPYC).", "Together these used 14 vCPU-minutes."]}}